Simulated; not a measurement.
{"formula": "C9H10", "space_group": "P2_1/c", "property": "band gap", "method": {"name": "HSE06, without phonons or spin–orbit coupling, but for the values that name the coupling", "program": "dft", "known_error": "In our tests on crystals of molecules or rare-gas atoms, HSE06's gap was 2 to 4.6 eV narrower than our G₀W₀'s and 3.8 narrower than one measured band gap, though 0.3 above one edge of absorption."}, "notes": ["Coordinates of k are in the reciprocal axes of the conventional cell."], "structure": {"cell": {"a": 5.512, "b": 7.735, "c": 16.06, "beta": 106.83}, "sites": [["C", "4e", 0.0127, 0.1585, 0.0997], ["C", "4e", 0.0559, 0.2353, 0.2488], ["C", "4e", 0.0824, 0.7379, 0.3387], ["C", "4e", 0.2476, 0.0767, 0.1266], ["C", "4e", 0.2925, 0.1532, 0.2769], ["C", "4e", 0.3279, 0.2492, 0.4315], ["C", "4e", 0.3459, 0.5632, 0.0989], ["C", "4e", 0.3857, 0.0743, 0.2137], ["C", "4e", 0.4367, 0.1509, 0.3702], ["H", "4e", -0.0233, 0.2014, 0.7952], ["H", "4e", 0.0929, 0.6614, 0.4687], ["H", "4e", 0.1409, 0.1996, 0.4303], ["H", "4e", 0.2642, 0.6967, 0.8582], ["H", "4e", 0.2487, 0.5631, 0.0298], ["H", "4e", 0.2607, 0.4872, 0.1396], ["H", "4e", 0.3248, 0.0152, 0.0792], ["H", "4e", 0.2998, 0.1142, 0.9135], ["H", "4e", 0.4505, 0.2393, 0.4981], ["H", "4e", 0.4313, 0.5109, 0.2677]], "relaxed_in": "r²SCAN+rVV10", "starting_structure": "a measured one from the Crystallography Open Database"}, "values": {"band_gap_eV": 4.04, "gap_type": "direct", "valence_top_at": "zone-boundary point k = (0.5, 0, 0)", "conduction_bottom_at": "zone-boundary point k = (0.5, 0, 0)", "least_direct_gap_eV": 4.04, "band_gap_with_spin_orbit_eV": 4.04}, "ground_state": {"method": "r²SCAN+rVV10", "program": "dft", "energy_above_hull_meV_per_atom": 142, "band_gap_eV": 3.3, "magnetic_order": "none"}, "notes_on_the_results": {"notes": ["The valence bands are as high at a point near k = (0.47, 0, −0.47), to within 0.01 eV.", "Spin–orbit coupling doesn't change the gap in r²SCAN on this structure, and so is taken not to change HSE06's.", "The remaining notes are on the crystal's structure and ground state.", "Its volume ends 9% smaller than in the measured structure from which it began. The calculation leaves out thermal and zero-point expansion."]}, "run_times": {"this_property": ["HSE06 single point with band energies (76 atoms, 8 k-points, bands at 6 k-points): 64 s on 16 vCPUs (Intel Xeon).", "r²SCAN single point, 2 runs (76 atoms): 19 s (16 k-points) and 25 s (60 k-points) on 16 vCPUs (Intel Xeon).", "r²SCAN single point with band energies, 3 runs (76 atoms, 16 k-points): from 19 s (bands at 10 k-points) to 39 s (bands at 42 k-points) on 16 vCPUs (Intel Xeon), summing to 79 s.", "r²SCAN+SOC single point with band energies (76 atoms, 16 k-points, with a search for the band edges over many further k-points): 20 s on 16 vCPUs (Intel Xeon).", "Together these used 55 vCPU-minutes.", "Of these, the runs added for a study of the band edges with spin–orbit coupling (methods run: r²SCAN, r²SCAN+SOC) used 38 vCPU-minutes.", "A calculation may also rest on runs that weren't added for it."]}}